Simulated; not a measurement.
{"formula": "Ba3Br5Cl", "space_group": "C2/c", "property": "relaxed structure and formation energy", "method": {"name": "r²SCAN+rVV10", "program": "dft"}, "notes": ["A learned potential took the relaxation's first steps, and DFT finished it. No distortion of lower symmetry was looked for, except any that an order of spins or orbitals brings, so the crystal may be unstable against one.", "The hull is built from a list of measured and predicted phases of these elements, in the same method. Most of those were relaxed by a learned potential and then loosely by DFT, which in a few left the potential's cell as it was.", "A label such as Ba1 counts that element's sites, in the structure's order.", "The formation energy is relative to bcc Ba, solid Br₂ and Cl₂ molecules.", "Our list of phases has no other structure of this formula, so none was compared.", "The gap of a halide in r²SCAN+rVV10 is typically 25 to 35% too narrow, by our tests."], "values": {"formation_energy_eV_per_atom": -2.607, "energy_above_hull_meV_per_atom": 41, "cohesive_energy_eV_per_atom": 4.32, "band_gap_eV": 5.15, "gap_is_direct": false, "least_direct_gap_eV": 5.16, "density_g_per_cm3": 4.26, "volume_Å3_per_atom": 36.66, "magnetic_order": "none", "dimensions_of_bonding": 3, "is_polar": false, "nearest_neighbours_Å": {"Ba–Cl": 3.23, "Ba–Br": 3.26}, "neighbours": {"Ba1": "2 Cl at 3.27 Å and 6 Br (4 at 3.29 and 2 at 3.30 Å) [BaCl₂Br₆ cube]", "Ba2": "1 Cl at 3.23 Å and 7 Br at 3.26 to 3.36 Å [BaClBr₇ cube]", "Br1": "4 Ba (2 at 3.27 and 2 at 3.30 Å)", "Br2": "4 Ba (1 at 3.26, 1 at 3.29 and 2 at 3.32 Å)", "Br3": "4 Ba at 3.28 to 3.36 Å", "Cl": "4 Ba (2 at 3.23 and 2 at 3.27 Å)"}, "lowest_mixture_of_other_formulas": [{"formula": "BaBr2", "space_group": "Pnma", "share_of_atoms": 0.667, "formation_energy_eV_per_atom": -2.556, "structure_is_from": "the Materials Project"}, {"formula": "BaBrCl", "space_group": "Pnma", "share_of_atoms": 0.333, "formation_energy_eV_per_atom": -2.83, "structure_is_from": "the Materials Project"}], "energy_above_that_mixture_meV_per_atom": 41}, "structure": {"cell": {"a": 17.001, "b": 7.606, "c": 10.761, "beta": 108.47}, "sites": [["Ba", "4a", 0, 0, 0], ["Ba", "8f", 0.1628, 0.4912, 0.3312], ["Br", "4e", 0, 0.7483, 0.25], ["Br", "8f", 0.166, 0.2514, 0.5838], ["Br", "8f", 0.1674, 0.2468, 0.0828], ["Cl", "4e", 0, 0.2446, 0.25]], "relaxed_in": "r²SCAN+rVV10", "before_relaxation": {"source": "a calculated one from the Alexandria database", "space_group": "C2/c", "cell": {"a": 17.341, "b": 7.695, "c": 10.975, "beta": 108.41}, "sites": [["Ba", "4a", 0, 0, 0], ["Ba", "8f", 0.1622, 0.4911, 0.3308], ["Br", "4e", 0, 0.7482, 0.25], ["Br", "8f", 0.1659, 0.2513, 0.5833], ["Br", "8f", 0.1675, 0.2466, 0.0834], ["Cl", "4e", 0, 0.2449, 0.25]]}}, "notes_on_the_results": {"notes": ["Through its 6 Br and 2 Cl, Ba1 shares edges with 12 Ba. Through its 7 Br and 1 Cl, Ba2 shares edges with 12 Ba.", "The relaxed crystal is itself among the listed phases, one from Alexandria.", "No moments survive from a start with parallel spins.", "The band gap is indirect, from the zone-boundary point k = (1, 0, 0) to Γ. The least direct gap lies at the zone-boundary point k = (1, 0, 0). Here k is in the reciprocal axes of the conventional cell."], "on_the_method": {"known_error": "On compounds with a large volume per atom in our tests, it missed measured formation enthalpies by 0.06 eV per atom and volumes by 1.7% on average. Its competing phases and elements may have used any of our builds. Put on one zero, their energies agreed within 0.13 meV per atom in nine of ten, but about one magnetic run in fifty ended in another state."}}, "run_times": {"relaxation_and_ground_state": ["The learned potential PET-MAD, first guess at the structure, which DFT may not use (18 atoms): 18 s on 4 vCPUs (AMD EPYC).", "r²SCAN+rVV10 single point (18 atoms, 15 k-points, spin-polarised): 11 s on 16 vCPUs (Intel Xeon).", "r²SCAN+rVV10 relaxation, 2 runs (18 atoms): 17 s (15 k-points, 5 steps) and 25 s (60 k-points, 2 steps) on 16 vCPUs (Intel Xeon).", "r²SCAN+rVV10 single point with band energies, 2 runs (18 atoms, 15 k-points): 21 s (bands at 20 k-points) and 29 s (bands at 53 k-points) on 16 vCPUs (Intel Xeon).", "Together these used 29 vCPU-minutes."]}}